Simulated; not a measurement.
{"formula": "NaAm(CO3)2", "space_group": "Pmc2_1", "property": "altermagnetism and spin splitting", "method": {"name": "r²SCAN", "program": "dft", "known_error": "Its classing of a given order agreed with a second analysis for all 137 antiferromagnets in our tests, so it is as sure as the calculated order and structure."}, "notes": ["In the calculated order, spins are opposed in all of the Am–Am pairs at 3.95 Å and in none at 5.12 Å. The real crystal's pattern can be another.", "The values leave out spin–orbit coupling.", "The remaining notes are on the crystal's structure and ground state.", "Nearly all the compounds of Am from which the hull is built are copies of like elements' compounds, so a missing competing phase is likelier than usual.", "A partly filled 5f shell has several states in r²SCAN, and a calculation can end in one that is up to 0.1 eV per atom above the lowest, with another gap and another ranking of the magnetic orders. In our tests against measurement, r²SCAN bound trivalent americium too weakly, by about 0.8 eV for each Am atom, and tetravalent by 0.4. So it can make americium divalent where it really isn't.", "The moments on americium are the spins alone, without the orbital moment. In trivalent americium, the usual kind, the orbital moment cancels the spin, so americium may really have no moment.", "r²SCAN puts the filled 5f levels of americium too high and the empty ones too low, so the real gap may be much wider than r²SCAN's, as it was by 1.5 to 2 eV in our tests of three dioxides.", "With spin–orbit coupling a gap in r²SCAN is usually too narrow, so it needn't be nearer the real one than the gap without.", "r²SCAN can choose the wrong magnetic order, or give one to a crystal that really has none."], "caution": "Some of these results are doubtful; see the notes after them.", "structure": {"cell": {"a": 5.119, "b": 6.366, "c": 7.08}, "sites": [["Na", "2a", 0, 0.0275, 0], ["Am", "2b", 0.5, 0.3625, 0.3068], ["C", "2a", 0, 0.4711, 0.9694], ["C", "2b", 0.5, 0.081, 0.7172], ["O", "2a", 0, 0.3483, 0.3892], ["O", "2b", 0.5, 0.2649, 0.6435], ["O", "4c", 0.2204, 0.3814, 0.0031], ["O", "4c", 0.2875, 0.0181, 0.253]], "relaxed_in": "r²SCAN", "starting_structure": "a guess, made by putting other elements into another crystal's structure, with its cell estimated from like compounds, by learned potentials and a fit to DFT's volumes"}, "values": {"is_altermagnet": false, "largest_spin_moment_within_a_sphere_μB": 5.6, "best_other_order_less_best_altermagnet_meV_per_magnetic_atom": -0.7}, "ground_state": {"method": "r²SCAN", "program": "dft", "energy_above_hull_meV_per_atom": 0, "magnetic_order": "antiferromagnetic"}, "notes_on_the_results": {"notes": ["It isn't an altermagnet, since a translation takes one spin's atoms to the other's, which makes the two spins' bands the same at every k-point. Of the orders that were searched, the best altermagnet lies within 1 meV per Am of it, which is too close to rank. That compares the best order of each sort on the structure and k-points of the search's rougher runs, and so leaves out what each gains by relaxing.", "The remaining notes are on the crystal's structure and ground state.", "The ground state's band edges weren't searched for again with spin–orbit coupling, so its gap with that may be too wide."]}}